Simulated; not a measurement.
{"formula": "Tm2S3", "space_group": "Ia-3", "property": "relaxed structure and ground state", "method": {"name": "PBE", "program": "VASP 6.6.1", "in_general": "The crystal is relaxed with density functional theory in VASP, a plane-wave PAW code, using PBE, a GGA functional, with spin. DFT starts from a learned potential's guess (PET-MAD or PET-OMat) where that lies near the starting structure, and from the starting structure too where the guess goes far. A few collinear magnetic orders are tried wherever a moment survives, and the relaxation keeps the starting symmetry unless such an order lowers it. All this is at 0 K, for perfectly ordered crystals, without zero-point energy, spin–orbit coupling, a Hubbard U or long-range dispersion forces. VASP gives the energies, forces and stresses, and our own optimiser moves the atoms and the cell, with the stress corrected for the finite cutoff.", "caveats": ["Tm's empty 4f level may really lie below the conduction band, and narrow the gap.", "Holding 4f in the core can leave false steps in formation energy against La and Lu, which keep it in the valence. We haven't measured them in PBE. A frozen 4f shell overstates the lanthanides' contraction. In our r²SCAN tests against measured cells, insulators' volumes were typically 2% too large with Pr or Nd and 1 to 2% too small with Dy to Tm, against 0.5% too large with Y, La or Lu.", "Our PAW files hold the 4f electrons of Tm in the core, as those of a trivalent ion, so its 4f moments and levels are left out unless a method treats that shell by name."]}, "notes": ["Tm is calculated as trivalent, with its 4f electrons held in the core, so their moment and levels are left out.", "Holding 4f in the core can leave false steps in formation energy against La and Lu, which keep it in the valence. We haven't measured them in PBE. A frozen 4f shell overstates the lanthanides' contraction. In our r²SCAN tests against measured cells, insulators' volumes were typically 2% too large with Pr or Nd and 1 to 2% too small with Dy to Tm, against 0.5% too large with Y, La or Lu. Tm's empty 4f level may really lie below the conduction band, and narrow the gap."], "values": {"volume_Å3_per_atom": 24.72, "density_g_per_cm3": 5.83, "formation_energy_eV_per_atom": -2.087, "band_gap_eV": 2.28, "least_direct_gap_eV": 2.28, "magnetic_order_without_4f_moments": "none"}, "structure": {"cell": {"a": 12.552}, "sites": [["Tm", "8a", 0, 0, 0], ["Tm", "24d", 0.2983, 0, 0.25], ["S", "48e", 0.0894, 0.1433, 0.6334]], "relaxed_in": "PBE", "starting_structure": "a measured one from the Crystallography Open Database", "before_relaxation": {"space_group": "Ia-3", "cell": {"a": 12.489}, "sites": [["Tm", "8a", 0, 0, 0], ["Tm", "24d", 0.2978, 0, 0.25], ["S", "48e", 0.0891, 0.1438, 0.6334]]}}, "measured": ["Measured at an unlisted temperature: a = 12.489 Å (Zhurnal Neorganicheskoi Khimii 35, 869, 1990; COD 1537163). The relaxed volume is 1.5% larger. In the measured cell, the relaxed fractional coordinates put every atom within 0.01 Å of its measured place."], "notes_on_the_results": {"notes": ["Relaxed Tm₂S₃: space group Ia-3, 40 atoms in the primitive cell, 24.72 Å³ per atom, 5.83 g/cm³", "Neighbours: Tm1 has 6 S at 2.70 Å [TmS₆ octahedron, angles 83 to 97°]. Tm2 has 6 S (4 at 2.71 and 2 at 2.72 Å). S has 4 Tm (1 at 2.70, 2 at 2.71 and 1 at 2.72 Å).", "Formation energy: −2.087 eV per atom, from hcp Tm (space group P6_3/mmc) and orthorhombic S₈ (space group Fddd).", "Magnetism: no moments survive from a start with parallel spins. Tm's 4f moment is left out, since its 4f electrons are held in the core.", "Band gap (PBE): 2.28 eV, direct, at Γ."]}, "run_times": {"this_calculation": ["The learned potential PET-OMat, first guess at the structure, which DFT may not use (40 atoms): 7 s on 4 vCPUs (Intel Xeon).", "VASP, PBE single point, 2 runs (40 atoms): 84 s (3×3×3 k-mesh) and 2.0 min (2×2×2 k-mesh, spin-polarised, light settings) on 32 vCPUs.", "The learned potential PET-OMat, finite-difference Hessian to precondition DFT's relaxation (40 atoms): 9 s on 4 vCPUs (Intel Xeon).", "VASP, PBE relaxation (40 atoms, 2×2×2 k-mesh, 3 steps): 3.2 min on 32 vCPUs (Intel Xeon).", "VASP, PBE single point with band energies (40 atoms, 3×3×3 k-mesh, bands at 10 k-points): 3.1 min on 32 vCPUs (AMD EPYC).", "Together these used 5.2 vCPU-hours."]}}